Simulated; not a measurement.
{"subject": "A step of wet etching: the Si–As bond of SiH₂(OH)–AsH₂, attacked in water by OH⁻, with 3 further water molecules", "context": "The cluster is a free molecule that stands for one site of arsenic-doped silicon, with no lattice to hold it. The etchant is met in TMAH, KOH and ammonia baths. Clusters and etchants are crossed systematically, so this needn't be a workable etch, and one step's rate isn't a film's etch rate.", "cluster_smiles": "O[SiH2:1][AsH2:2]", "etchant_smiles": "[OH-:3]", "numbered_atoms": "1 is the centre, 2 leaves it, and 3 or an atom like it attacks. Protons on N, O, S and halogens are free to move, so the names are of the starting forms.", "total_charge": -1, "method": {"search": "A learned potential (OrbMol-v2), with a correction for the solvent that we fitted to DFT, searched at random for the complexes, intermediates and saddles, with protons passing directly or by way of the other molecules. It kept only paths on which the named etchant breaks the named bond, though a water may bind the centre too, and which leave the cluster's other bonds whole. So an attack by another of the molecules, on another bond or on a capping group may be faster. Most of that search ran on a quicker network that we taught to copy the potential, which then refined the lowest. All structures are closed shells, so no path by way of radicals, or of the solid's own electrons and holes, was searched.", "structures_and_vibrations": "B3LYP-D4 in PySCF, in a C-PCM continuum of water with SMD's radii (but at least 2 Å for metals), then converged the lowest candidates, followed each saddle downhill to both its ends by relaxations in short steps, and gave the vibrations, by differences of its forces. Its basis is def2-SVP on H to F, and def2-TZVP on heavier atoms without the main groups' f functions, with diffuse functions on N, chalcogens and halogens. Every structure, vibration and energy here is from DFT or beyond. ", "energies": "Final energies are single points by PySCF, in the def2-TZVPD basis with density fitting, in SMD's continuum of water at 25 °C, with SMD18's radii for Br and I and at least 2 Å for each metal. Elements past Kr have def2's scalar-relativistic core potentials, and there is no other relativity, no spin–orbit coupling and no counterpoise correction. The second continuum is C-PCM, with 1.2 times the van der Waals radii (1.32 Å for H, and at least 2.4 Å for metals) and no surface tensions. The values in a vacuum are on the same structures. There most ions with two or more negative charges don't bind their last electrons, which only the basis holds in. CCSD(T) is a composite estimate of its basis limit in a vacuum, with ωB97M-V's solvation energy added: Hartree–Fock in quadruple zeta, MP2's correlation extrapolated from triple and quadruple zeta (both by PySCF), and Psi4's DLPNO-CCSD(T) less its local MP2 in triple zeta, with its normal cut-offs, but for a tight one on pairs and looser ones on triples. The bases are jun-cc-pV(n+d)Z for H, B to F and Al to Cl, cc-pwCVnZ for the d block, and aug-cc-pwCVnZ less its highest diffuse shell for the heavier p block, with core potentials from Cu on. The d block's outer cores and the heavier p block's d shells are correlated, and other cores are frozen. On 14 small reactions of ours, the local approximation was 0.014 eV (0.6% of their mean size) from canonical CCSD(T) on average, and at most 0.04 eV (3%), and bound every complex a little too weakly.", "charges_and_bond_orders": "Charges, Wiberg's bond orders (both in intrinsic atomic orbitals) and frontier levels are ωB97M-V's in SMD. Atoms are numbered by their lines in that point's own structure, and angles are in degrees.", "free_energies": "A free energy adds to each method's energy the zero-point and thermal terms of a rigid rotor and harmonic oscillator, with Grimme's free-rotor entropy for soft modes, at 1 mol/L. Each state is the lowest arrangement that was found for it, with no symmetry number or entropy of conformers, so values are for one bond. Changes of conformer and of hydrogen bonds, the moves of protons away from an intermediate's centre or within the reactants' and products' complexes, and a metal's uptake of water are all taken to be fast.", "barriers_and_rates": "The barrier is the largest rise in free energy along the path, from the separate reactants, their complex, or any intermediate that is reached before that rise's top. B3LYP-D4, with estimated thermal terms, judges which minima off the path are so reached. But where such a minimum seemed deep enough to raise the barrier, and its way in lay within about 30 kJ/mol of that top, ωB97M-V at 25 °C settles it for all methods. Every method's barrier is along the path that is lowest by ωB97M-V, which needn't be its own lowest. Rates are Eyring's, with no tunnelling or recrossing. The continuum is that of pure water at 25 °C at every temperature, which is a rough stand-in for a hot or concentrated bath, and its own entropy is counted in the energy. Bringing molecules together costs a gas's entropy here, so a barrier from the separate reactants probably grows too fast with temperature, by roughly 15 kJ/mol in 100 K, and these rates give no reliable activation energy."}, "known_errors": "These calculations missed their check against measurements, in every method. On 31 measured rates of molecules in water, ωB97M-V's barriers are 13 kJ/mol (17%) off on average, which is over a hundredfold in rate. It orders 49 of 53 clearly different pairs of molecules' rates rightly, but its differences are about as far off as the measured ones are large. Against 19 etch rates of Si, Ge and their compounds, each taken as one site's barrier, it's 27 kJ/mol (30%) off, and orders only 16 of 21 clear pairs rightly, so it doesn't predict selectivities. Its 22 activation energies are 30 kJ/mol (51%) too low on average. No molecule tested an oxidation, fluoride's attack on Si, or any bond of Si or Ge but Si–O, and nothing tested HfO₂, ZrO₂, a low-k film or any III–V compound but AlN. Water's own path also runs in such a bath, so a barrier above water's doesn't mean that this etchant slows the step. In our own tests, three new searches in place of the one, with an earlier and less thorough way of following them up, moved 102 barriers by 4 kJ/mol (6%) on average, 13 of them by over 10, and by at most 26. Converging and vibrating the structures again in a triple-zeta basis on every atom moved 21 smaller cases' barriers by 1.2 kJ/mol (1.4%) on average, and by at most 4. The forces leave out the grid's response. Adding it, on a finer grid, moved 34 structures' free energies by 0.3 kJ/mol on average (0.4% of a typical barrier), and by at most 3.", "separate_reactants": {"about": "The zero of every level is the cluster alone at 1 mol/L, and the etchant together with its waters at 1 mol/L, each in the continuum.", "cluster": {"centre": "Si2", "centre's_charge": 0.97, "centre's_neighbours": [{"atoms": "Si2–As3", "group": "AsH₂, which leaves", "length_ang": 2.373, "bond_order": 0.99, "charge": -0.09}, {"atoms": "Si2–O1", "group": "OH", "length_ang": 1.666, "bond_order": 0.74, "charge": -0.91, "hydrogen_bonds_accepted": 0, "angle_from_the_leaving_atom": 115}, {"atoms": "Si2–H5", "group": "H", "length_ang": 1.487, "bond_order": 0.89, "charge": -0.18, "angle_from_the_leaving_atom": 108}, {"atoms": "Si2–H6", "group": "H", "length_ang": 1.481, "bond_order": 0.92, "charge": -0.17, "angle_from_the_leaving_atom": 110}], "highest_filled_eV": -9.138, "lowest_empty_eV": 1.042}, "etchant_with_its_waters": {"molecules": "OH⁻ + 3 H₂O", "highest_filled_eV": -9.85}}, "mechanism": "associative: the centre takes a new group, and the bond breaks afterwards", "lowest_path_found": [{"point": "the reactants' complex", "molecules": "AsSiH₄O⁻ + 4 H₂O", "free_energy_at_25_C_kJ_per_mol": {"ωB97M-V": -11.8, "PBE0-D3(BJ)": -13.5, "r²SCAN-D4": -16.5, "LC-ωPBE-D3(BJ)": -8.7, "CCSD(T)": -15.4, "ωB97M-V in C-PCM": -16.3}, "energy_without_thermal_terms_by_ωB97M-V_kJ_per_mol": -74.3, "centre": "Si2", "centre's_charge": 0.97, "centre's_neighbours": [{"atoms": "Si2–As3", "group": "AsH₂, which leaves", "length_ang": 2.396, "bond_order": 0.93, "charge": -0.15}, {"atoms": "Si2–O1", "group": "O", "length_ang": 1.61, "bond_order": 0.91, "charge": -1.03, "hydrogen_bonds_accepted": 3, "angle_from_the_leaving_atom": 116}, {"atoms": "Si2–H9", "group": "H", "length_ang": 1.497, "bond_order": 0.87, "charge": -0.21, "angle_from_the_leaving_atom": 105}, {"atoms": "Si2–H10", "group": "H", "length_ang": 1.497, "bond_order": 0.87, "charge": -0.21, "angle_from_the_leaving_atom": 104}]}, {"point": "saddle 1", "what": "Between the two ends of its descents, Si2–O7 forms and H8 moves from O7 to O1.", "unstable_mode_per_cm": "81i", "that_mode_mostly_changes": ["Si2–O7"], "free_energy_at_25_C_kJ_per_mol": {"ωB97M-V": 40.5, "PBE0-D3(BJ)": 43.6, "r²SCAN-D4": 37.0, "LC-ωPBE-D3(BJ)": 45.6, "CCSD(T)": 45.3, "ωB97M-V in C-PCM": 35.6}, "energy_without_thermal_terms_by_ωB97M-V_kJ_per_mol": -25.6, "centre": "Si2", "centre's_charge": 0.97, "centre's_neighbours": [{"atoms": "Si2–As3", "group": "AsH₂, which leaves", "length_ang": 2.377, "bond_order": 0.95, "charge": -0.11}, {"atoms": "Si2–O1", "group": "OH", "length_ang": 1.669, "bond_order": 0.73, "charge": -0.91, "hydrogen_bonds_accepted": 0, "angle_from_the_leaving_atom": 115}, {"atoms": "Si2–O7", "group": "OH", "length_ang": 2.681, "bond_order": 0.1, "charge": -0.94, "hydrogen_bonds_accepted": 2, "angle_from_the_leaving_atom": 78}, {"atoms": "Si2–H9", "group": "H", "length_ang": 1.482, "bond_order": 0.89, "charge": -0.19, "angle_from_the_leaving_atom": 115}, {"atoms": "Si2–H10", "group": "H", "length_ang": 1.496, "bond_order": 0.88, "charge": -0.2, "angle_from_the_leaving_atom": 105}]}, {"point": "intermediate 1", "what": "an adduct", "molecules": "AsSiH₆O₂⁻ + 3 H₂O", "free_energy_at_25_C_kJ_per_mol": {"ωB97M-V": -1.0, "PBE0-D3(BJ)": 3.2, "r²SCAN-D4": 0.2, "LC-ωPBE-D3(BJ)": 7.8, "CCSD(T)": -2.3, "ωB97M-V in C-PCM": -15.8}, "energy_without_thermal_terms_by_ωB97M-V_kJ_per_mol": -69.0, "centre": "Si2", "centre's_charge": 1.16, "centre's_neighbours": [{"atoms": "Si2–As3", "group": "AsH₂, which leaves", "length_ang": 2.674, "bond_order": 0.58, "charge": -0.43}, {"atoms": "Si2–O1", "group": "OH", "length_ang": 1.763, "bond_order": 0.55, "charge": -0.91, "hydrogen_bonds_accepted": 1, "angle_from_the_leaving_atom": 176}, {"atoms": "Si2–O4", "group": "OH", "length_ang": 1.701, "bond_order": 0.67, "charge": -0.89, "hydrogen_bonds_accepted": 1, "angle_from_the_leaving_atom": 91}, {"atoms": "Si2–H9", "group": "H", "length_ang": 1.487, "bond_order": 0.85, "charge": -0.22, "angle_from_the_leaving_atom": 85}, {"atoms": "Si2–H10", "group": "H", "length_ang": 1.49, "bond_order": 0.85, "charge": -0.23, "angle_from_the_leaving_atom": 85}]}, {"point": "saddle 2", "what": "Between the two ends of its descents, Si2–As3 breaks.", "unstable_mode_per_cm": "68i", "that_mode_mostly_changes": ["Si2–As3"], "free_energy_at_25_C_kJ_per_mol": {"ωB97M-V": -3.4, "PBE0-D3(BJ)": 4.9, "r²SCAN-D4": 3.2, "LC-ωPBE-D3(BJ)": 9.0, "CCSD(T)": -4.4, "ωB97M-V in C-PCM": -20.4}, "energy_without_thermal_terms_by_ωB97M-V_kJ_per_mol": -68.1, "note": "By ωB97M-V, with the thermal terms, it lies under a neighbouring minimum, and so is no barrier from that side.", "centre": "Si2", "centre's_charge": 1.28, "centre's_neighbours": [{"atoms": "Si2–As3", "group": "AsH₂, which leaves", "length_ang": 3.114, "bond_order": 0.29, "charge": -0.64}, {"atoms": "Si2–O1", "group": "OH", "length_ang": 1.701, "bond_order": 0.65, "charge": -0.89, "hydrogen_bonds_accepted": 1, "angle_from_the_leaving_atom": 177}, {"atoms": "Si2–O4", "group": "OH", "length_ang": 1.674, "bond_order": 0.7, "charge": -0.89, "hydrogen_bonds_accepted": 1, "angle_from_the_leaving_atom": 82}, {"atoms": "Si2–H9", "group": "H", "length_ang": 1.473, "bond_order": 0.87, "charge": -0.2, "angle_from_the_leaving_atom": 78}, {"atoms": "Si2–H10", "group": "H", "length_ang": 1.476, "bond_order": 0.86, "charge": -0.21, "angle_from_the_leaving_atom": 78}]}, {"point": "intermediate 2", "what": "an intermediate with the bond broken and a new group on the centre", "molecules": "SiH₄O₂ + AsH₂⁻ + 3 H₂O", "free_energy_at_25_C_kJ_per_mol": {"ωB97M-V": -38.0, "PBE0-D3(BJ)": -33.8, "r²SCAN-D4": -37.1, "LC-ωPBE-D3(BJ)": -26.3, "CCSD(T)": -36.7, "ωB97M-V in C-PCM": -55.4}, "energy_without_thermal_terms_by_ωB97M-V_kJ_per_mol": -99.3, "centre": "Si2", "centre's_charge": 1.37, "centre's_neighbours": [{"atoms": "Si2–As3", "group": "AsH₂, which leaves", "length_ang": 4.035, "bond_order": 0, "charge": -0.63}, {"atoms": "Si2–O1", "group": "OH", "length_ang": 1.644, "bond_order": 0.78, "charge": -0.95, "hydrogen_bonds_accepted": 0, "angle_from_the_leaving_atom": 92}, {"atoms": "Si2–O4", "group": "OH", "length_ang": 1.649, "bond_order": 0.77, "charge": -0.94, "hydrogen_bonds_accepted": 0, "angle_from_the_leaving_atom": 53}, {"atoms": "Si2–H9", "group": "H", "length_ang": 1.485, "bond_order": 0.85, "charge": -0.23, "angle_from_the_leaving_atom": 73}, {"atoms": "Si2–H10", "group": "H", "length_ang": 1.477, "bond_order": 0.9, "charge": -0.19, "angle_from_the_leaving_atom": 158}]}, {"point": "saddle 3", "what": "Between the two ends of its descents, H8 moves from O4 to As3.", "unstable_mode_per_cm": "1238i", "that_mode_mostly_changes": ["O4–H8", "As3–H8"], "free_energy_at_25_C_kJ_per_mol": {"ωB97M-V": -17.2, "PBE0-D3(BJ)": -17.2, "r²SCAN-D4": -30.8, "LC-ωPBE-D3(BJ)": -8.5, "CCSD(T)": -15.1, "ωB97M-V in C-PCM": -31.4}, "energy_without_thermal_terms_by_ωB97M-V_kJ_per_mol": -73.9, "centre": "Si2", "centre's_charge": 1.35, "centre's_neighbours": [{"atoms": "Si2–As3", "group": "AsH₃, which leaves", "length_ang": 4.045, "bond_order": 0, "charge": -0.39}, {"atoms": "Si2–O1", "group": "OH", "length_ang": 1.659, "bond_order": 0.74, "charge": -0.95, "hydrogen_bonds_accepted": 0, "angle_from_the_leaving_atom": 104}, {"atoms": "Si2–O4", "group": "O", "length_ang": 1.622, "bond_order": 0.85, "charge": -1.0, "hydrogen_bonds_accepted": 2, "angle_from_the_leaving_atom": 43}, {"atoms": "Si2–H9", "group": "H", "length_ang": 1.486, "bond_order": 0.88, "charge": -0.21, "angle_from_the_leaving_atom": 149}, {"atoms": "Si2–H10", "group": "H", "length_ang": 1.492, "bond_order": 0.84, "charge": -0.24, "angle_from_the_leaving_atom": 74}], "other_changing_bonds": [{"atoms": "As3–H8", "length_ang": 1.799, "bond_order": 0.56}, {"atoms": "O4–H8", "length_ang": 1.279, "bond_order": 0.37}]}, {"point": "the products' complex", "molecules": "SiH₃O₂⁻ + AsH₃ + 3 H₂O", "free_energy_at_25_C_kJ_per_mol": {"ωB97M-V": -76.0, "PBE0-D3(BJ)": -61.9, "r²SCAN-D4": -74.2, "LC-ωPBE-D3(BJ)": -65.6, "CCSD(T)": -73.8, "ωB97M-V in C-PCM": -72.7}, "energy_without_thermal_terms_by_ωB97M-V_kJ_per_mol": -133.3, "centre": "Si2", "centre's_charge": 1.34, "centre's_neighbours": [{"atoms": "Si2–As3", "group": "AsH₃, which leaves", "length_ang": 4.705, "bond_order": 0, "charge": 0.1}, {"atoms": "Si2–O1", "group": "OH", "length_ang": 1.669, "bond_order": 0.71, "charge": -0.96, "hydrogen_bonds_accepted": 0}, {"atoms": "Si2–O4", "group": "O", "length_ang": 1.6, "bond_order": 0.95, "charge": -1.09, "hydrogen_bonds_accepted": 2}, {"atoms": "Si2–H9", "group": "H", "length_ang": 1.494, "bond_order": 0.85, "charge": -0.24}, {"atoms": "Si2–H10", "group": "H", "length_ang": 1.499, "bond_order": 0.83, "charge": -0.26}]}], "barrier": {"at_25_C_kJ_per_mol": {"ωB97M-V": 52.3, "PBE0-D3(BJ)": 57.1, "r²SCAN-D4": 53.5, "LC-ωPBE-D3(BJ)": 54.3, "CCSD(T)": 60.7, "ωB97M-V in C-PCM": 51.9}, "range_over_the_methods_kJ_per_mol": 8.8, "that_range_as_percent_of_ωB97M-V's_barrier": 17, "by_ωB97M-V_it_runs": "from the reactants' complex to saddle 1", "its_parts_by_ωB97M-V_kJ_per_mol": {"energy_in_a_vacuum": 45.0, "the_continuum": 3.7, "zero_point_energy": -2.7, "thermal_enthalpy": -3.6, "minus_T_times_entropy": 10.0}, "the_same_rise_by_the_structures'_B3LYP-D4_kJ_per_mol": 61.0}, "rates": [{"celsius": 25, "barrier_by_ωB97M-V_kJ_per_mol": 52.3, "log10_of_the_rate_per_second_with_1_mol_per_L_of_etchant": {"ωB97M-V": 3.6, "PBE0-D3(BJ)": 2.8, "r²SCAN-D4": 3.4, "LC-ωPBE-D3(BJ)": 3.3, "CCSD(T)": 2.2, "ωB97M-V in C-PCM": 3.7}, "log10_of_the_dilute_rate_constant_from_the_separate_reactants_by_ωB97M-V_L_per_mol_s": 5.7}, {"celsius": 80, "barrier_by_ωB97M-V_kJ_per_mol": 53.8, "log10_of_the_rate_per_second_with_1_mol_per_L_of_etchant": {"ωB97M-V": 4.9, "PBE0-D3(BJ)": 4.2, "r²SCAN-D4": 4.7, "LC-ωPBE-D3(BJ)": 4.6, "CCSD(T)": 3.7, "ωB97M-V in C-PCM": 5.0}}], "net_reaction": {"about": "That bond's reaction with the neutral reagent, between separate molecules in the continuum with no explicit water, each at 1 mol/L but for water, which is pure. Against eight measured equilibria, ωB97M-V's net reactions are 28 kJ/mol (109%) too favourable for the four in which HF replaces a borate's OH, and 6 (47%) off on average for the rest.", "smiles": "O + O[SiH2][AsH2] >> O[SiH2]O + [AsH3]", "free_energy_at_25_C_kJ_per_mol": {"ωB97M-V": -82.7, "PBE0-D3(BJ)": -67.6, "r²SCAN-D4": -78.7, "LC-ωPBE-D3(BJ)": -74.6, "CCSD(T)": -79.4, "ωB97M-V in C-PCM": -87.2}, "energy_without_thermal_terms_by_ωB97M-V_kJ_per_mol": -66.4}, "other_saddles_or_held_points": {"about": "These are the structures' own B3LYP-D4 energies, with no thermal terms, above the reactants' complex. None is on the paths above.", "list": [{"between": ["the reactants' complex", "intermediate 2"], "is_a_saddle": true, "energy_kJ_per_mol": 91.1, "changing_bonds_ang": ["Si–As 2.42", "Si–O 2.40", "O–H 1.03", "O–H 1.54"]}]}, "starts_in_the_search": 8604, "series": ["SiH₂(OH) bound to a dopant, in which what changes is the group that leaves", "SiH₂(OH)–AsH₂ with each etchant"], "structures_ang": {"the separate cluster": ["O -0.643 0.157 1.534", "Si -0.761 0.339 -0.118", "As 1.219 -0.132 -1.340", "H -0.331 -0.695 1.877", "H -1.839 -0.531 -0.658", "H -1.136 1.759 -0.305", "H 2.106 0.590 -0.330", "H 1.386 -1.488 -0.660"], "the reactants' complex": ["O -0.107 -0.469 -0.064", "Si -0.058 -1.937 0.594", "As 0.681 -2.034 2.871", "O -2.158 0.514 -1.384", "O -0.279 1.841 -3.010", "O 0.029 1.647 1.556", "O 1.775 0.498 -1.624", "H -2.620 1.105 -0.771", "H -1.397 -2.607 0.603", "H 0.867 -2.862 -0.134", "H -0.227 -0.893 3.325", "H 1.870 -1.108 2.627", "H -1.410 0.110 -0.842", "H -1.019 1.449 -2.494", "H 0.516 1.443 -2.590", "H -0.023 0.844 0.962", "H 0.155 1.272 2.441", "H 1.095 0.101 -0.995", "H 2.311 1.086 -1.072"], "saddle 1": ["O -0.299 -1.355 1.088", "Si -1.250 -1.594 -0.263", "As -2.728 0.200 -0.760", "O 2.838 -0.202 -0.126", "O 1.925 1.098 2.203", "O -0.114 2.269 0.664", "O 0.470 0.352 -0.929", "H 0.355 -0.651 0.945", "H -0.531 -2.155 -1.431", "H -2.131 -2.694 0.237", "H -3.908 -0.712 -1.096", "H -2.298 0.332 -2.214", "H 1.909 -0.010 -0.528", "H 2.887 -1.166 -0.047", "H 1.166 1.557 1.776", "H -1.033 2.113 0.929", "H 2.331 0.598 1.460", "H 0.335 0.487 -1.877", "H 0.077 1.534 -0.033"], "intermediate 1": ["O -0.900 1.357 -0.094", "Si -1.311 0.200 1.171", "As -1.884 -1.416 3.223", "O -0.478 -1.058 0.386", "O 1.708 1.930 -0.322", "O 2.326 0.453 -2.533", "O 0.027 -1.166 -2.346", "H -1.185 1.103 -0.985", "H -0.656 1.051 2.200", "H -2.787 0.282 0.987", "H -2.315 -2.686 2.479", "H -0.493 -1.986 3.528", "H -0.162 -1.145 -1.381", "H 0.729 1.758 -0.225", "H -0.541 -1.903 0.858", "H 2.168 1.016 -1.733", "H 3.126 -0.055 -2.330", "H 1.789 2.888 -0.441", "H 0.841 -0.624 -2.443"], "saddle 2": ["O -0.894 1.475 -0.133", "Si -1.275 0.331 1.068", "As -1.883 -1.675 3.370", "O -0.593 -1.028 0.367", "O 1.732 2.138 -0.492", "O 2.404 0.375 -2.476", "O 0.099 -1.225 -2.347", "H -1.263 1.318 -1.017", "H -0.564 0.952 2.198", "H -2.750 0.348 1.116", "H -2.461 -2.899 2.645", "H -0.543 -2.386 3.613", "H -0.152 -1.184 -1.400", "H 0.769 1.953 -0.356", "H -0.733 -1.810 0.931", "H 2.219 1.037 -1.763", "H 3.189 -0.107 -2.173", "H 1.779 3.072 -0.748", "H 0.920 -0.686 -2.404"], "intermediate 2": ["O -2.710 -0.692 -0.667", "Si -2.819 -0.441 0.954", "As 1.141 -1.037 1.452", "O -2.098 -1.614 1.862", "O 2.968 0.874 -0.699", "O -0.236 -0.599 -1.696", "O 0.991 1.792 -2.355", "H -1.095 -1.577 1.871", "H -2.216 0.874 1.293", "H -4.258 -0.482 1.284", "H 2.184 -1.960 2.086", "H 1.364 0.066 2.489", "H 0.555 2.562 -1.959", "H 2.478 0.276 -0.068", "H 3.420 1.514 -0.126", "H -1.808 -0.616 -1.088", "H 0.304 -0.797 -0.903", "H 1.736 1.573 -1.740", "H 0.101 0.282 -1.989"], "saddle 3": ["O 0.443 0.462 -2.206", "Si -1.140 -0.006 -2.043", "As -2.026 0.953 1.785", "O -1.436 -0.812 -0.667", "O 1.325 1.706 0.060", "O 0.445 -2.336 0.447", "O 2.292 -0.531 1.296", "H -1.684 -0.073 0.347", "H -1.400 -0.848 -3.239", "H -2.006 1.208 -2.103", "H -0.696 0.664 2.487", "H -1.492 2.251 1.169", "H 1.690 0.928 0.556", "H 0.489 1.905 0.516", "H 0.813 0.955 -1.428", "H 0.802 -2.923 -0.236", "H -0.261 -1.796 -0.014", "H 2.210 -0.488 2.261", "H 1.633 -1.218 1.012"], "the products' complex": ["O -0.731 -0.339 1.945", "Si -0.956 -1.737 1.061", "As -0.348 2.704 -0.371", "O -0.315 -1.709 -0.404", "O 1.833 0.701 1.690", "O -1.612 -0.465 -2.331", "O 2.076 -0.704 -0.630", "H 1.158 -1.137 -0.563", "H -2.442 -1.888 1.050", "H -0.395 -2.866 1.872", "H -0.772 3.712 -1.434", "H -1.692 1.987 -0.390", "H -1.124 -0.942 -1.589", "H 1.639 1.614 1.421", "H 0.180 0.043 1.925", "H 0.274 1.760 -1.391", "H -1.500 0.473 -2.116", "H 2.019 0.227 0.838", "H 2.709 -1.435 -0.581"]}, "run_times": ["search by a learned potential (OrbMol-v2) plus a model of solvation, 2 runs (11 to 19 atoms): 298 to 1,056 s each on 16 vCPUs (AMD EPYC).", "convergence of saddles, with the descents to their ends, by B3LYP-D4 in C-PCM water, in PySCF, 4 runs (19 atoms): 386 to 786 s each on 8 vCPUs (AMD EPYC).", "relaxation of the lowest candidates by B3LYP-D4 in C-PCM water, in PySCF, 4 runs (19 atoms): 206 to 600 s each on 8 vCPUs (AMD EPYC).", "vibrations by B3LYP-D4 in C-PCM water, in PySCF, 7 runs (19 atoms): 217 to 356 s each on 16 vCPUs (AMD EPYC, Intel Xeon).", "search by a learned potential (OrbMol-v2) plus a model of solvation, 4 runs (3 to 8 atoms): 10 to 135 s each on 4 vCPUs (AMD EPYC).", "relaxation of the lowest candidates by B3LYP-D4 in C-PCM water, in PySCF, 5 runs (3 to 11 atoms): 17 to 108 s each on 4 vCPUs (AMD EPYC, Intel Xeon).", "vibrations by B3LYP-D4 in C-PCM water, in PySCF, 5 runs (3 to 11 atoms): 7 to 101 s each on 4 vCPUs (AMD EPYC).", "def2-TZVPD single points in PySCF, in four functionals in SMD water, and in ωB97M-V also in C-PCM and a vacuum, 12 runs (3 to 19 atoms): 18 to 291 s each on 4 vCPUs (AMD EPYC, Intel Xeon)."]}